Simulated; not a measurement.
{"formula": "Ba2GeTe4", "space_group": "Ama2", "property": "electric field gradients and quadrupole couplings", "method": {"name": "r²SCAN+rVV10", "program": "dft", "known_error": "In our tests on 74 crystals, 83 quadrupole couplings of various elements lay typically 10% from the measured ones, and within 25% four times in five, though small ones can be far off."}, "notes": ["The gradients are for atoms at rest. Vzz is the tensor's principal value of largest size. A coupling is the size of eQVzz/h, for the isotope's tabulated quadrupole moment Q (Stone, IAEA, INDC(NDS)-0833, 2021). A site's number counts its element's sites in the structure's order.", "Spin–orbit coupling is left out, which can move the gradients at and beside Te. In our tests it moved some heavy elements' by next to nothing, and Bi's in Bi₂Se₃ by over half.", "The remaining notes are on the crystal's structure and ground state.", "Without spin–orbit coupling, a narrow gap in r²SCAN+rVV10 of a compound of Sb, Te, Hg or Tl can be too wide as well as too narrow.", "With spin–orbit coupling a gap in r²SCAN+rVV10 is usually too narrow, so it needn't be nearer the real one than the gap without."], "caution": "Some of these results are doubtful; see the notes after them.", "values": {"sites": {"Ba1": {"Vzz_1e21_V_per_m2": -8.08, "asymmetry": 0.11, "Vzz_axis": "at 28° to its shortest bond (to Te)", "isotope": "137Ba", "quadrupole_coupling_size_MHz": 46.1, "highest_NQR_line_MHz": 23.1}, "Ba2": {"Vzz_1e21_V_per_m2": -7.68, "asymmetry": 0.04, "Vzz_axis": "at 16° to its shortest bond (to Te)", "isotope": "137Ba", "quadrupole_coupling_size_MHz": 43.8, "highest_NQR_line_MHz": 21.9}, "Ge": {"Vzz_1e21_V_per_m2": 1.2, "asymmetry": 0.99, "isotope": "73Ge", "quadrupole_coupling_size_MHz": 5.7, "highest_NQR_line_MHz": 0.87}, "Te1": {"Vzz_1e21_V_per_m2": 53.1, "asymmetry": 0.12}, "Te2": {"Vzz_1e21_V_per_m2": 50.4, "asymmetry": 0.15}, "Te3": {"Vzz_1e21_V_per_m2": 56.6, "asymmetry": 0.14}}}, "structure": {"cell": {"a": 11.383, "b": 11.529, "c": 8.26}, "sites": [["Ba", "4a", 0, 0, 0], ["Ba", "4b", 0.25, 0.1984, 0.4372], ["Ge", "4b", 0.25, 0.2781, 0.9632], ["Te", "4b", 0.25, 0.0798, 0.8104], ["Te", "4b", 0.25, 0.4317, 0.7321], ["Te", "8c", 0.0583, 0.2922, 0.1345]], "relaxed_in": "r²SCAN+rVV10", "starting_structure": "a calculated one, made by putting other elements into a structure from the Materials Project or the Crystallography Open Database and relaxing it with the learned potential PET-OMat"}, "ground_state": {"method": "r²SCAN+rVV10", "program": "dft", "energy_above_hull_meV_per_atom": 37, "magnetic_order": "none"}, "notes_on_the_results": {"notes": ["Where the asymmetry is near 1, Vzz's sign and axis say little."]}, "run_times": {"this_property": ["r²SCAN+rVV10 single point with electric field gradients (14 atoms, 96 k-points): 19 s on 16 vCPUs (AMD EPYC)."]}}